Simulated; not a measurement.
{"formula": "Pb3P4O13", "space_group": "P-1", "property": "phonon spectrum", "method": {"name": "harmonic phonons by finite displacements in r²SCAN", "program": "The DFT code for the forces and phonopy 4.13 for the interpolation, with our own scripts for the force constants and sums", "known_error": "In our tests of r²SCAN on insulators without moments, the highest optical frequency at Γ, without any longitudinal shift, was typically 1.3% from the measured one (91 crystals) and the entropy at 298 K 1.2% (62), with nine in ten within about 6 and 4%, but one soft polar mode was 30% too low."}, "notes": ["The force constants are from frozen waves at 8 distinct wavevectors, on a superlattice that is at least 14 Å across.", "The LO–TO splitting is from Born charges and ε∞ found by perturbation theory with r²SCAN.", "The optical frequencies at Γ are without the shift of the longitudinal modes.", "The sums over the modes are given whether or not the crystal survives to each temperature, and leave out anharmonicity and thermal expansion.", "An instability between the calculated wavevectors could be missed, as could a weak one to a uniform strain.", "The Debye temperature is that of a Debye spectrum with the same mean frequency, and can lie far from the usual one, which rests on the sound waves.", "The dispersion's lines are in the reciprocal axes of the conventional cell, and run from Γ up to the wave that doubles the primitive cell. A point with * is interpolated, which is least sure for the lowest branches, and can make a real mode imaginary. At ζ = 0 the longitudinal modes have their shift for that direction. Only the lowest and the highest modes are listed, and … stands for the rest.", "Wavevectors q are in the reciprocal axes of the conventional cell.", "The vibrations are calculated without spin–orbit coupling, which can shift them with such heavy atoms.", "The remaining notes are on the crystal's structure and ground state.", "The gap in r²SCAN is typically 20 to 30% too narrow, by our tests.", "With spin–orbit coupling a gap in r²SCAN is usually too narrow, so it needn't be nearer the real one than the gap without."], "caution": "The crystal's structure or ground state is in some doubt; see the notes after the results.", "values": {"has_imaginary_modes": false, "highest_frequency_cm-1": 1253, "optical_frequencies_at_gamma_cm-1": [37, 49, 49, 52, 55, 56, 56, 61, 62, 63, 70, 74, 78, 79, 82, 86, 93, 94, 99, 100, 101, 108, 109, 118, 120, 121, 129, 132, 133, 137, 139, 141, 147, 152, 155, 161, 166, 166, 171, 184, 200, 205, 207, 215, 221, 249, 268, 296, 305, 307, 318, 323, 324, 328, 331, 345, 345, 349, 351, 368, 375, 423, 425, 428, 432, 460, 470, 479, 484, 489, 491, 499, 502, 507, 512, 517, 520, 530, 540, 547, 557, 573, 576, 587, 590, 652, 657, 714, 729, 760, 775, 898, 901, 926, 930, 983, 984, 1003, 1006, 1028, 1029, 1043, 1048, 1067, 1068, 1076, 1084, 1112, 1112, 1123, 1136, 1145, 1148, 1179, 1187, 1198, 1210], "highest_longitudinal_frequency_at_gamma_cm-1": 1253, "frequencies_at_zone_boundary_cm-1": {"q = (0, 0, 1/2)": [30, 31, 34, 37, 48, 48, 52, 54, 58, 62, 63, 65, 66, 71, 72, 77, 83, 88, 91, 95, 96, 100, 103, 105, 109, 109, 113, 121, 128, 131, 133, 133, 136, 143, 146, 148, 152, 152, 162, 167, 174, 176, 194, 198, 205, 210, 215, 228, 260, 265, 299, 303, 313, 315, 320, 320, 327, 335, 344, 345, 349, 351, 368, 371, 425, 426, 430, 433, 470, 470, 479, 483, 486, 492, 505, 505, 509, 519, 525, 527, 532, 535, 548, 557, 572, 577, 588, 590, 654, 654, 722, 725, 768, 768, 903, 906, 929, 937, 984, 989, 1001, 1007, 1027, 1028, 1048, 1061, 1068, 1078, 1081, 1092, 1110, 1114, 1122, 1146, 1147, 1165, 1183, 1192, 1205, 1206], "q = (0, 1/2, 0)": [32, 36, 39, 41, 42, 50, 51, 53, 56, 58, 60, 60, 67, 68, 70, 79, 79, 85, 86, 89, 90, 99, 104, 106, 110, 111, 118, 119, 119, 123, 128, 136, 136, 137, 141, 148, 152, 156, 164, 168, 176, 180, 191, 192, 198, 205, 216, 225, 250, 269, 301, 302, 305, 324, 329, 329, 332, 333, 341, 346, 350, 358, 366, 373, 417, 425, 429, 431, 460, 473, 476, 480, 492, 493, 498, 508, 511, 518, 523, 530, 533, 537, 553, 554, 575, 575, 588, 592, 653, 656, 723, 729, 765, 775, 898, 918, 933, 934, 985, 985, 1001, 1008, 1032, 1042, 1045, 1047, 1062, 1068, 1081, 1084, 1111, 1113, 1121, 1132, 1144, 1148, 1182, 1202, 1208, 1233], "q = (1/2, 0, 0)": [32, 39, 40, 41, 44, 50, 51, 53, 55, 59, 65, 66, 69, 69, 75, 75, 79, 80, 87, 92, 96, 100, 103, 107, 109, 109, 114, 123, 126, 130, 134, 137, 141, 144, 150, 152, 158, 160, 170, 173, 177, 179, 184, 193, 199, 205, 215, 231, 265, 266, 300, 303, 315, 315, 324, 324, 333, 333, 336, 343, 351, 356, 370, 370, 422, 423, 434, 434, 463, 466, 480, 484, 485, 487, 500, 507, 508, 513, 514, 522, 534, 539, 556, 558, 576, 576, 587, 588, 650, 655, 720, 726, 763, 773, 898, 899, 928, 928, 980, 986, 1003, 1003, 1032, 1037, 1053, 1056, 1071, 1080, 1082, 1087, 1111, 1112, 1126, 1137, 1158, 1161, 1182, 1196, 1211, 1220], "q = (0, 1/2, 1/2)": [34, 38, 42, 43, 44, 48, 51, 53, 55, 60, 60, 63, 67, 68, 76, 76, 81, 84, 87, 93, 96, 97, 101, 102, 108, 112, 112, 118, 119, 130, 134, 134, 138, 140, 142, 144, 151, 158, 168, 168, 176, 186, 188, 191, 200, 211, 218, 222, 260, 262, 298, 300, 314, 315, 321, 322, 331, 339, 345, 348, 351, 354, 371, 375, 419, 423, 427, 428, 465, 466, 481, 483, 496, 499, 502, 502, 504, 513, 520, 522, 532, 536, 549, 555, 575, 575, 588, 591, 653, 655, 728, 731, 767, 770, 901, 903, 934, 937, 987, 988, 1003, 1004, 1029, 1031, 1054, 1058, 1062, 1066, 1084, 1085, 1110, 1113, 1125, 1132, 1144, 1148, 1182, 1196, 1223, 1226], "q = (1/2, 1/2, 0)": [36, 38, 44, 44, 45, 50, 51, 53, 58, 60, 66, 68, 68, 69, 76, 78, 80, 83, 88, 91, 96, 102, 104, 108, 114, 119, 120, 121, 123, 124, 128, 129, 139, 144, 146, 148, 156, 158, 163, 164, 180, 186, 192, 194, 199, 203, 211, 225, 261, 266, 302, 303, 317, 318, 325, 330, 330, 337, 341, 345, 349, 362, 367, 371, 418, 425, 427, 428, 463, 465, 481, 482, 495, 495, 500, 500, 507, 510, 516, 520, 534, 537, 554, 555, 575, 578, 587, 589, 650, 658, 720, 727, 766, 773, 902, 905, 927, 928, 985, 985, 1003, 1005, 1038, 1038, 1056, 1059, 1062, 1077, 1083, 1086, 1110, 1110, 1130, 1136, 1146, 1157, 1178, 1185, 1221, 1229], "q = (1/2, 0, 1/2)": [39, 40, 45, 47, 49, 51, 53, 54, 55, 56, 59, 66, 68, 71, 75, 79, 82, 85, 87, 93, 97, 101, 107, 108, 112, 114, 118, 121, 124, 126, 134, 135, 138, 141, 143, 152, 163, 166, 168, 169, 172, 182, 183, 194, 196, 208, 227, 238, 263, 267, 301, 304, 311, 318, 318, 324, 330, 331, 339, 345, 349, 352, 369, 376, 420, 425, 432, 436, 458, 467, 481, 484, 487, 491, 497, 500, 506, 515, 519, 519, 535, 540, 554, 559, 576, 578, 586, 588, 646, 660, 722, 725, 766, 772, 897, 901, 931, 931, 979, 987, 1003, 1004, 1031, 1040, 1047, 1048, 1064, 1078, 1088, 1097, 1107, 1114, 1125, 1130, 1150, 1179, 1185, 1197, 1211, 1213], "q = (1/2, 1/2, 1/2)": [40, 40, 42, 45, 47, 48, 52, 53, 55, 58, 61, 63, 66, 73, 75, 77, 79, 82, 90, 93, 96, 101, 103, 110, 112, 116, 121, 123, 126, 128, 133, 134, 136, 147, 148, 149, 156, 157, 160, 173, 176, 182, 188, 193, 201, 215, 216, 226, 255, 278, 299, 301, 308, 316, 320, 326, 332, 335, 345, 348, 348, 361, 364, 375, 420, 423, 429, 429, 460, 466, 478, 481, 493, 496, 497, 503, 505, 514, 515, 522, 535, 536, 553, 558, 573, 579, 585, 590, 651, 655, 720, 734, 760, 775, 897, 905, 930, 936, 981, 987, 1001, 1006, 1031, 1044, 1047, 1048, 1066, 1082, 1085, 1090, 1103, 1114, 1128, 1129, 1153, 1162, 1176, 1194, 1206, 1238]}, "dispersion_cm-1": {"(ζ, 0, 0)": {"ζ = 0": [0, 0, 0, 37, 49, 50, 52, 55, 56, 58, 61, 62, 64, 70, 75, 78, 79, "…", 1161, 1179, 1198, 1206, 1220], "ζ = 1/4*": [21, 23, 37, 46, 48, 49, 50, 54, 56, 58, 61, 62, 67, 72, 74, "…", 1161, 1181, 1197, 1209, 1220], "ζ = 1/2": [32, 39, 40, 41, 44, 50, 51, 53, 55, 59, 65, 66, 69, 69, 75, "…", 1161, 1182, 1196, 1211, 1219]}, "(0, ζ, 0)": {"ζ = 0": [0, 0, 0, 37, 49, 50, 52, 56, 56, 57, 61, 62, 64, 70, 74, 78, 80, 82, "…", 1148, 1179, 1198, 1209, 1229], "ζ = 1/4*": [18, 23, 36, 38, 47, 48, 51, 53, 56, 57, 58, 64, 66, 71, 72, "…", 1148, 1183, 1198, 1209, 1231], "ζ = 1/2": [32, 36, 39, 41, 42, 50, 51, 53, 56, 58, 60, 61, 67, 68, 70, "…", 1148, 1182, 1202, 1208, 1233]}, "(0, 0, ζ)": {"ζ = 0": [0, 0, 0, 37, 49, 51, 52, 55, 56, 56, 61, 62, 63, 70, 74, 78, 82, "…", 1167, 1179, 1196, 1198, 1210], "ζ = 1/4*": [17, 21, 34, 38, 45, 48, 52, 53, 56, 58, 61, 63, 66, 72, 74, "…", 1166, 1181, 1194, 1201, 1209], "ζ = 1/2": [30, 31, 35, 37, 47, 48, 52, 54, 58, 62, 63, 65, 66, 71, 72, "…", 1165, 1183, 1192, 1205, 1206]}}, "density_of_states": {"bin_width_cm-1": 100, "percent_of_modes": [18, 19, 5, 11, 9, 11, 2, 3, 1, 4, 8, 7, 2]}, "mean_frequency_cm-1": 457, "mean_frequency_by_element_cm-1": {"Pb": 70, "P": 626, "O": 494}, "debye_temperature_of_the_mean_frequency_K": 876, "widest_gap_cm-1": 121, "branch_groups": [{"branches": 48, "range_cm-1": [0, 238], "kinetic_energy_percent": {"O": 50, "Pb": 37, "P": 12}}, {"branches": 2, "range_cm-1": [248, 278], "kinetic_energy_percent": {"O": 90}}, {"branches": 14, "range_cm-1": [295, 376], "kinetic_energy_percent": {"O": 89, "P": 11}}, {"branches": 4, "range_cm-1": [417, 436], "kinetic_energy_percent": {"O": 92}}, {"branches": 16, "range_cm-1": [458, 561], "kinetic_energy_percent": {"O": 74, "P": 26}}, {"branches": 4, "range_cm-1": [572, 592], "kinetic_energy_percent": {"O": 77, "P": 22}}, {"branches": 2, "range_cm-1": [646, 660], "kinetic_energy_percent": {"P": 51, "O": 49}}, {"branches": 2, "range_cm-1": [714, 734], "kinetic_energy_percent": {"O": 53, "P": 47}}, {"branches": 2, "range_cm-1": [760, 776], "kinetic_energy_percent": {"P": 58, "O": 42}}, {"branches": 4, "range_cm-1": [897, 949], "kinetic_energy_percent": {"O": 82, "P": 18}}, {"branches": 2, "range_cm-1": [979, 991], "kinetic_energy_percent": {"O": 86, "P": 14}}, {"branches": 2, "range_cm-1": [1000, 1008], "kinetic_energy_percent": {"O": 86, "P": 14}}, {"branches": 18, "range_cm-1": [1027, 1253], "kinetic_energy_percent": {"O": 63, "P": 37}}], "zero_point_energy_meV_per_atom": 84.9, "vibrational_free_energy_meV_per_atom": {"50 K": 84, "100 K": 82, "200 K": 69, "298 K": 50, "600 K": -40, "1000 K": -212}, "vibrational_entropy_J_per_K_mol_atoms": {"50 K": 3.1, "100 K": 7.8, "200 K": 15.6, "298 K": 21.7, "600 K": 35.3, "1000 K": 46.9}, "isochoric_heat_capacity_J_per_K_mol_atoms": {"50 K": 4.9, "100 K": 8.8, "200 K": 13.7, "298 K": 16.9, "600 K": 21.7, "1000 K": 23.6}, "isochoric_specific_heat_at_298_K_J_per_g_K": 0.354, "mean_on_site_force_constant_N_per_m": {"Pb": 83, "P": 986, "O": 344}, "rms_displacement_along_one_axis_at_298_K_Å": {"Pb": 0.111, "P": 0.091, "O": 0.12}, "rms_displacement_along_one_axis_at_0_K_Å": {"Pb": 0.037, "P": 0.043, "O": 0.064}, "rms_displacement_by_axis_at_298_K_Å": {"Pb": {"a": 0.108, "b": 0.114, "c": 0.111}, "P": {"a": 0.09, "b": 0.092, "c": 0.092}, "O": {"a": 0.121, "b": 0.119, "c": 0.121}}}, "structure": {"cell": {"a": 7.371, "b": 7.857, "c": 10.224, "alpha": 102.07, "beta": 104.26, "gamma": 94.49}, "sites": [["Pb", "2i", 0.1933, 0.2307, 0.1495], ["Pb", "2i", 0.2542, 0.0218, 0.7707], ["Pb", "2i", 0.2934, 0.7729, 0.384], ["P", "2i", 0.1377, 0.4594, 0.8622], ["P", "2i", 0.1673, 0.1968, 0.4908], ["P", "2i", 0.3142, 0.8055, 0.0326], ["P", "2i", 0.3617, 0.5351, 0.6636], ["O", "2i", 0.0386, 0.1754, 0.582], ["O", "2i", 0.0374, 0.4849, 0.2182], ["O", "2i", 0.0745, 0.1483, 0.3353], ["O", "2i", 0.1165, 0.2832, 0.8952], ["O", "2i", 0.1574, 0.8872, 0.9465], ["O", "2i", 0.2279, 0.5982, 0.0054], ["O", "2i", 0.2353, 0.4083, 0.5239], ["O", "2i", 0.3001, 0.4632, 0.7841], ["O", "2i", 0.321, 0.7167, 0.6583], ["O", "2i", 0.3467, 0.1112, 0.5291], ["O", "2i", 0.3448, 0.8792, 0.1875], ["O", "2i", 0.4349, 0.4938, 0.3155], ["O", "2i", 0.4934, 0.8103, 0.9877]], "relaxed_in": "r²SCAN", "starting_structure": "a measured one from the Crystallography Open Database"}, "ground_state": {"method": "r²SCAN", "program": "dft", "energy_above_hull_meV_per_atom": 0, "magnetic_order": "none"}, "notes_on_the_results": {"notes": ["The zone's boundary is listed only where a wave doubles the cell. The softest mode there has 74% of its kinetic energy on Pb and 17% on O.", "The remaining notes are on the crystal's structure and ground state.", "The ground state's band edges weren't searched for again with spin–orbit coupling, so its gap with that may be too wide."]}, "run_times": {"this_property": ["r²SCAN single point, 541 runs: from 10 s (40 atoms, 32 k-points) to 92 s (80 atoms, 16 k-points) on 16 vCPUs, summing to 6.1 h.", "r²SCAN DFPT permittivity and Born charges with their ground state (40 atoms, 18 k-points, further k-points of its own for the field's response): 66 s on 16 vCPUs (Intel Xeon).", "phonopy, phonon spectrum and thermal properties from given force constants (40 atoms): 68 s on 4 vCPUs (Intel Xeon).", "phonopy, phonon density of states from given force constants (40 atoms): 18 s on 4 vCPUs (Intel Xeon).", "phonopy, phonon dispersion from given force constants (40 atoms): 4 s on 4 vCPUs (Intel Xeon).", "Together these used 98 vCPU-hours."]}}